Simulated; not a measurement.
{"formula": "V8C7", "space_group": "P4_332", "property": "dilute substitutional solute", "of": {"solute": "Sr", "on_the_site_of": "V"}, "method": {"name": "r²SCAN supercell, relaxed in a fixed cell and corrected for its strain", "program": "dft", "known_error": "In pure non-magnetic metals, plain r²SCAN missed 22 measured heats of solution by 0.13 eV on average and up to 0.5, 32 changes of volume by 0.6 Å³ and up to 3.8, with transition metals' the worst, and 18 bindings with a vacancy by 0.07 eV and up to 0.2, and all three heats at saturation were 0.3 to 0.7 eV too high; no compound was checked."}, "notes": ["One atom of Sr took the place of one of V in a supercell of 60 atoms that repeats every 8.3 Å, and the atoms were relaxed in the fixed cell. Each of two unlike sites was calculated.", "An element's sites are numbered in the order in which the structure lists them."], "values": {"replaces": "V", "site": ["V", "24e", 0.1051, 0.1312, 0.8779], "heat_of_solution_from_its_element_eV": 5.45, "chemical_potential_of_the_replaced_atom_for_that_heat_from_its_element_eV": -1.21, "heat_of_solution_at_saturation_eV": 6.02, "change_of_volume_Å3_per_solute_atom": 12.7}, "structure": {"cell": {"a": 8.3}, "sites": [["V", "8c", 0.3783, 0.3783, 0.3783], ["V", "24e", 0.1051, 0.1312, 0.8779], ["C", "4a", 0.125, 0.125, 0.125], ["C", "12d", 0.125, 0.3742, 0.8758], ["C", "12d", 0.125, 0.6293, 0.6207]], "relaxed_in": "r²SCAN", "starting_structure": "a calculated one from the Materials Project"}, "ground_state": {"method": "r²SCAN", "program": "dft", "energy_above_hull_meV_per_atom": 3, "magnetic_order": "none"}, "notes_on_the_results": {"notes": ["Its heat of solution on V2 is 5.45 eV, counted from fcc Sr (space group Fm-3m, ferromagnetic in r²SCAN, unlike the real metal; the moments lower that metal by about 8 meV per Sr atom). That is for the growth of the host that favours the solute most, with a chemical potential, counted from the element at 0 K, of −1.21 eV for V, in equilibrium with elemental C and solid V₆C₅ from the Materials Project. The heat would be 6.87 eV on V1. At saturation the heat on V2 is 6.02 eV, with chemical potentials, counted from the elements at 0 K, of −0.56 eV for Sr and −1.21 eV for V, in equilibrium with elemental C, solid V₆C₅ from the Materials Project and solid SrC₆ from the Materials Project. The higher the heat at saturation, the less dissolves there. The other elements' sites weren't calculated, and may be cheaper.", "With the Sr on V2, relaxing moves the nearest atoms: 5 C by 0.02 to 0.18 Å outwards. The Sr ends 0.58 Å off the site, and as nearest neighbours has 5 C at 2.24 to 2.51 Å. By the cell's stress and the host's bulk modulus, each atom of Sr would swell the crystal by 12.7 Å³, or 133% of a mean atom's volume. For the fixed cell's strain, 0.17 eV has been taken off its energy there. For a large misfit, larger cells changed the heats by up to 0.2 eV in our three tests, and may change them by more. This state has no moments, and no run started with one on the solute.", "On V1 the Sr would change the volume by +16.1 Å³, and has 6 C at 2.24 to 2.28 Å.", "No site between the atoms was calculated. Each cell was relaxed again after the Sr had been pushed 0.3 Å off its place, so that no symmetry could hold it. That gained no more than 0.02 eV. A lower form may still have been missed. Zero-point motion and the entropy of vibrations are left out."]}, "run_times": {"this_property": ["Choice of a supercell: 2 s on 16 vCPUs (AMD EPYC).", "r²SCAN single point (60 atoms, 256 k-points): 39 s on 16 vCPUs (AMD EPYC).", "r²SCAN single point, 6 runs (60 atoms): from 28 s to 3.2 min (both of those: 256 k-points) on 16 vCPUs (AMD EPYC), summing to 7.3 min.", "r²SCAN relaxation in a fixed cell, 6 runs (60 atoms, 32 k-points): from 14 s (5 steps) to 69 s (7 steps) on 16 vCPUs (AMD EPYC), summing to 4.5 min.", "Together these used 3.3 vCPU-hours.", "Its runs, timed or not, include those on the perfect crystal, but not any shared ones behind its elements' energies and its competing phases."]}}